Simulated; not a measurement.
{"step": "COOH* → COH* + O*", "face": "Ir(211)", "about": "Part of a network of reactions for the thermal atomic layer deposition of Ir on itself. The slab was cut from the crystal at rev-vdW-DF2's lattice (a = 3.859 Å), and is 8.5 Å thick, with its lowest 50% of atoms held. It has (111) terraces three atoms wide, between (100) steps. In rev-vdW-DF2's tests of this slab with Cl, CO and an adatom, a finer k-mesh than the energies' moved an energy of adsorption by up to 0.008 eV (0.4%), a wider cell (where the site was the same) by 0.009 eV (0.5%), and more held layers by 0.02 eV (1.2%), where the percentages are of those energies' mean size.", "method": "Plane-wave PAW DFT in our DFT code. rev-vdW-DF2 made the structures and vibrations, from starts that learned potentials proposed, and r²SCAN+rVV10, optB88-vdW and RPBE are single points on those structures. optB88-vdW is close kin to rev-vdW-DF2, so their agreement shows little, and RPBE has no dispersion, so it binds large fragments too weakly. A star marks what is adsorbed. Each fragment is alone in its cell on a clean face, where a film that grows is crowded and rough. Energies are electronic, with no zero-point energy unless they say so. The slab is Ir72, with its lowest 36 atoms held, in a cell of 1.09 nm² by 25 Å, with a dipole correction. Its k-mesh is 2×2 shifted for structures and 3×3 shifted for energies, which are extrapolated from a Gaussian smearing of 0.2 eV. Each energy had a search for lower electronic states. rev-vdW-DF2's also tested for a magnet, and the other methods have spin only where it found one. Wavenumbers are with the slab held still, so by the reduced mass the stretch of a bond to one of its atoms is too low, by up to about half where that atom is much the lighter. Reactants and products are each at their lowest found, and apart, from runs that aren't among those timed here. Atoms count as bonded within 1.22 times the sum of their covalent radii plus 0.1 Å, and hollows of different stacking aren't told apart.", "search": "The learned potential PET-MAD began 18 scans and 40 guesses with the bonds half made, and refined the lowest, which it also tried at 24 other places. Another learned potential climbed from 32 copies of the lowest tops. DFT tried 3 of the lowest paths, and a lower one may exist. Moves between sites and conformers are taken to be faster than the step. One calculator jumped between all these structures, which is the likely cause of any warning on its trajectory's energy.", "known_errors": ["Against 15 barriers of small molecules on Ru, Rh, Ir and NiAl, derived from measurements (three are those of functionals that match molecular beams, one of them RPBE), the mean absolute error was 0.41 eV (46% of the mean size) in rev-vdW-DF2, 0.50 (55%) in r²SCAN+rVV10, 0.35 (39%) in optB88-vdW and 0.16 (18%) in RPBE. On average rev-vdW-DF2 put the 7 from the gas 0.56 eV (77%) too low, the 5 splittings on the surface 0.29 eV (31%) too low and the 3 recombinations 0.28 eV (22%) too high. In rev-vdW-DF2, 29 differences between them of over 0.2 eV (0.87 on average) were 58% off, and 86% had the right sign. So rev-vdW-DF2 missed our pass mark (0.2 eV and 25%, with differences under 50% off and 85% right in sign). RPBE met it. Trends between faces are barely tested. No measured case had a halogen, a precursor or a large ligand, or was on Mo or a silicide.", "A random 162 steps were searched again on PET-MAD alone, about three times as hard and from another seed. In rev-vdW-DF2 its top was over 0.1 eV lower (about 14% of a typical barrier) in 24, and that much higher in 11. Only 10 of the lower ones were converged saddles that lead to the products, and those were at most 0.5 eV lower.", "As a test of the program alone, VASP made r²SCAN+rVV10 single points on the same structures for 1099 steps of smaller fragments without spin. Its barriers differed from our DFT code's by a mean 0.004 eV (0.6% of their mean size), and by at most 0.03."], "outcome": "The top is a saddle that was converged on DFT's forces, with a negative curvature along its mode. DFT relaxations from its two sides gave the structures before and after it. Those could stop at 0.05 eV/Å, so either may be a shelf and no true minimum.", "top_above_the_reactants_eV": {"rev-vdW-DF2": 1.47, "r²SCAN+rVV10": 1.43, "optB88-vdW": 1.55, "RPBE": 1.91, "range": "0.48 eV, 30% of their mean size (0.12 eV without RPBE)"}, "reaction_energy_eV": {"rev-vdW-DF2": -0.14, "r²SCAN+rVV10": -0.18, "optB88-vdW": -0.12, "RPBE": -0.06, "range": "0.12 eV, 96% of their mean size (0.06 eV without RPBE)", "signs": "agree"}, "rates": {"about": "By transition-state theory, at kT/h over the highest in free energy of the top and the two sides, with no tunnelling, diffusion or count of equivalent paths. Where two fragments meet, a constant is per site, and is to be multiplied by both coverages. The adsorbate's atoms vibrate harmonically on a rigid slab, with imaginary modes and those under 50 cm⁻¹ raised to that, which understates the entropy of what is loosely bound.", "°C": [200, 300, 400], "forward": {"rev-vdW-DF2_zero_point_change_to_the_top_eV": -0.08, "rev-vdW-DF2_prefactor_over_the_top_at_300_°C_per_s": "1.8e+12", "log10_rate_constant_per_s": {"rev-vdW-DF2": [-2.6, 0.1, 1.9], "r²SCAN+rVV10": [-2.2, 0.4, 2.2], "optB88-vdW": [-3.4, -0.6, 1.3], "RPBE": [-7.3, -3.8, -1.4], "range": [5.1, 4.2, 3.6], "range_without_RPBE": [1.2, 1.0, 0.9]}}, "backward": {"rev-vdW-DF2_zero_point_change_to_the_top_eV": -0.02, "rev-vdW-DF2_prefactor_over_the_top_at_300_°C_per_s": "1.9e+12", "log10_rate_constant_per_s": {"rev-vdW-DF2": [-4.6, -1.6, 0.4], "r²SCAN+rVV10": [-4.6, -1.7, 0.4], "optB88-vdW": [-5.2, -2.1, 0.0], "RPBE": [-8.4, -4.8, -2.2], "range": [3.8, 3.2, 2.6], "range_without_RPBE": [0.6, 0.5, 0.4]}}}, "in_rev-vdW-DF2": {"apart": {"COOH*": "O to 1 Ir; C to 1 Ir", "COH*": "C to 2 Ir", "O*": "O to 2 Ir"}, "along_the_path": {"before": {"eV_against_the_top_on_the_structures_mesh": -1.45, "parting_O1–C2_Å": 1.28, "bonded": "O to 1 Ir; C to 1 Ir"}, "top": {"eV_against_the_top_on_the_structures_mesh": 0.0, "parting_O1–C2_Å": 1.95, "bonded": "O to 2 Ir; C to 2 Ir"}, "after": {"eV_against_the_top_on_the_structures_mesh": -0.4, "parting_O1–C2_Å": 2.86, "bonded": "O to 2 Ir; C to 2 Ir"}}, "at_the_top": {"bonds_to_the_slab_Å": {"O1–Ir(s)": [1.99, 2.04], "C2–Ir(s)": [1.99, 2.0]}, "own_bonds_Å": {"C2–O3": 1.31, "O3–H4": 0.99}, "bader_charge_e": -0.7, "bader_charges_e": {"O1": -0.74, "C2": 0.57, "O3": -1.1, "H4": 0.58}, "work_function_eV": {"clean": 5.53, "with_it": 5.48}, "d_band_centre_of_the_bonded_atoms_when_clean_eV": -2.06, "largest_move_of_a_slab_atom_Å": 0.17, "wavenumbers_cm-1": "402i 161 185 313 363 380 416 540 566 1163 1320 3395", "structure_Å": "O1 0.00 0.00 0.63; C2 -1.52 1.23 0.68; O3 -1.33 1.81 1.84; H4 -0.66 2.53 1.75; Ir(s) 0.65 0.20 -1.30; Ir(s) -0.89 -1.67 0.01; Ir(s) -1.46 1.91 -1.19; Ir(s) -3.00 0.07 0.01"}}, "run_times": ["a search for a fragment's poses with the learned potential PET-MAD (76 atoms): 572 s on 16 vCPUs (AMD EPYC).", "a search for a step's saddles with the learned potential PET-MAD (76 atoms): 1,095 s on 16 vCPUs (AMD EPYC).", "rev-vdW-DF2 search for a saddle and its ends in our DFT code, with the learned potential PET-MAD choosing the steps, 2 runs (76 atoms): 699 to 778 s each on 16 vCPUs (AMD EPYC, Intel Xeon).", "rev-vdW-DF2 relaxation of a slab in our DFT code (72 atoms): 37 s on 16 vCPUs (AMD EPYC).", "rev-vdW-DF2 single point on a slab in our DFT code, with a search for lower electronic states, 3 runs (72 to 76 atoms): 23 to 375 s each on 16 vCPUs (AMD EPYC).", "r²SCAN+rVV10 single point on a slab in our DFT code, with a search for lower electronic states, 2 runs (72 to 76 atoms): 120 to 207 s each on 16 vCPUs (AMD EPYC).", "optB88-vdW single point on a slab in our DFT code, with a search for lower electronic states, 2 runs (72 to 76 atoms): 48 to 101 s each on 16 vCPUs (AMD EPYC, Intel Xeon).", "RPBE single point on a slab in our DFT code, with a search for lower electronic states, 2 runs (72 to 76 atoms): 37 to 42 s each on 16 vCPUs (AMD EPYC).", "searches for saddles and their ends with a learned potential, and not DFT (76 atoms): 21 s on one shared H100.", "rev-vdW-DF2 force constants of an adsorbate by finite differences in our DFT code (76 atoms): 1,289 s on 16 vCPUs (Intel Xeon)."]}